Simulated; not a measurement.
{"formula": "La5Si3", "space_group": "P6_3/mcm", "property": "phonon-limited electrical resistivity", "method": {"name": "An attempt at harmonic phonons and their coupling to the electrons by linear response in r²SCAN, without spin–orbit coupling", "program": "dft", "known_error": "In our tests, several metals that have been made had an imaginary phonon in PBEsol, and of the 48 that didn't, three had one in r²SCAN."}, "notes": ["The run wasn't on the structure given, but on the one to which it relaxes again in r²SCAN without moments.", "The remaining notes are on the crystal's structure and ground state.", "A real form can lie above another if it is made at high pressure or temperature. DFT can also misrank two forms, as r²SCAN puts rutile above anatase, and hcp Co above bcc.", "r²SCAN can give a metal moments that are too large, or that the real one lacks, and can choose the wrong order."], "caution": "The crystal's structure or ground state is in some doubt; see the notes after the results.", "structure": {"cell": {"a": 9.05, "c": 6.808}, "sites": [["La", "4d", "1/3", "2/3", 0], ["La", "6g", 0.2611, 0, 0.25], ["Si", "6g", 0.6147, 0, 0.25]], "relaxed_in": "r²SCAN", "starting_structure": "a calculated one from the Materials Project"}, "values": {"resistivity_300K_microohm_cm": null}, "ground_state": {"method": "r²SCAN", "program": "dft", "energy_above_hull_meV_per_atom": 31, "magnetic_order": "ferromagnetic", "kind_of_order_is_decided_in_this_method": false}, "notes_on_the_results": {"notes": ["No value is given. The ground state has moments, which a run in PBEsol didn't keep, and this calculation is of the crystal without them.", "In r²SCAN it has an imaginary harmonic phonon, of 5.3i meV at Γ. The crystal may distort, or be held by its atoms' own motion, or the functional may be wrong. Over the two modes of that frequency, La has 61% of the atoms' mean square displacement and Si 39%. That displacement is 61% along c and 39% in the plane of a and b. Of the mean square motion between La and its nearest neighbours (Si and La), 2% is along the bonds and the rest across them.", "The remaining notes are on the crystal's structure and ground state.", "The crystal lies 31 meV per atom above another structure of this formula, a measured one (COD 1531377) in space group I4/mcm.", "The magnetic order is undecided, since the lowest states are too close to rank with confidence."]}, "run_times": {"this_property": ["r²SCAN single point, 2 runs (16 atoms): 14 s (36 k-points) and 28 s (252 k-points) on 4 vCPUs (AMD EPYC).", "r²SCAN relaxation (16 atoms, 96 k-points, 7 steps): 20 s on 16 vCPUs (AMD EPYC).", "r²SCAN DFPT electron–phonon coupling with its ground state, Boltzmann resistivity and Eliashberg equations, stopped early after an imaginary phonon (16 atoms, 4×4×4 k-mesh, 2×2×2 q-mesh): 2.4 min on 60 vCPUs (AMD EPYC).", "Together these used 2.5 vCPU-hours."]}}